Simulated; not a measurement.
{"material": "PtAl₂", "family": "compounds of solder joints and wire bonds", "design": {"compound": "PtAl2", "pad": "Pt", "solder": "Al"}, "formula": "PtAl2", "started_from": "a measured structure of the plain compound (Wyckoff, Crystal Structures, volume 1, 1963; Crystallography Open Database 9009032)", "space_group_of_that_start": "Fm-3m", "method": "r²SCAN, at 0 K, with the cell and atoms relaxed and without spin–orbit coupling", "check_against_measurements": {"summary": "For plain compounds the change of volume passed its check against diffraction, where differences between two missed by 1.6 percentage points (root mean square, 106 crystals), or 2.1 for those of Fe and Co (19). Differences in the heat missed calorimetry's by 11 kJ for each mole of atoms on 44 crystals, and by 9 on 8 of Fe and Co. Young's modulus was compared with measurements on 15, one of them calculated in another structure, while Fe₃Al, tried later, gave no value. The energy above rivals is unchecked.", "properties": {"change of volume": {"bar": "met", "least_change_taken_as_resolved": "2.2 percentage points"}, "heat of reaction": {"bar": "missed, with an error in a change of 11 kJ for each mole of atoms, against a bar of 8 and 27 for predicting no change", "least_change_taken_as_resolved": "11.1 kJ/mol of atoms"}, "Young's modulus": {"bar": "missed, with an error in a ratio of a factor of 1.33, against a bar of 1.22 and 1.58 for predicting no change", "least_change_taken_as_resolved": "34%"}}}, "warnings": "The compound is in the lowest of the ordered structures that were tried, which isn't always the one that is known, and it may form only when hot or under pressure. Most measured compounds of Cu, Ni, Fe and Co give out more heat than is calculated, so a positive heat needn't mean that one doesn't form. The rivals are the elements and a list of binary compounds, calculated in the same way, with no solid solutions or ternary compounds. Phonons aren't tested.", "volume_change_on_forming_from_the_solid_elements_percent": 9.19, "heat_of_formation_kJ_per_mole_of_atoms": -93.19, "energy_above_its_rivals_kJ_per_mole_of_atoms": -2.86, "rivals_lowest_mixture_by_shares_of_the_atoms": {"Pt2Al3": 0.463, "Pt8Al21": 0.537}, "largest_move_of_an_atom_on_relaxing_angstrom": 0.0, "largest_strain_of_the_cells_shape_percent": 0.0, "passes_the_test_of_stability": true, "test_of_stability": "On relaxing, no atom moves by over 0.6 Å and the cell's shape strains by at most 12%. The crystal also lies at most 5 kJ for each mole of atoms above its rivals, or, if the compound without additives already lies above its own rivals, at most 5 kJ more than that.", "volume_cubic_angstrom_per_atom": 17.149, "density_g_per_cm3": 8.038, "structure_before_relaxing": {"cell_angstrom": [[0.0, 2.955, 2.955], [2.955, 0.0, 2.955], [2.955, 2.955, 0.0]], "symbols": ["Pt", "Al", "Al"], "fractional_positions": [[0.0, 0.0, -0.0], [0.25, 0.25, 0.25], [0.75, 0.75, 0.75]]}, "structure_after_relaxing": {"cell_angstrom": [[0.0, 2.952, 2.952], [2.952, 0.0, 2.952], [2.952, 2.952, 0.0]], "symbols": ["Pt", "Al", "Al"], "fractional_positions": [[0.0, 0.0, -0.0], [0.25, 0.25, 0.25], [0.75, 0.75, 0.75]]}, "hill_moduli_GPa": {"young": 120.4, "bulk": 141.8, "shear": 44.3}, "elastic_constants_in_the_relaxed_structures_axes_GPa": [[191.3, 117.1, 117.1, 0.0, 0.0, 0.0], [117.1, 191.3, 117.1, 0.0, 0.0, 0.0], [117.1, 117.1, 191.3, 0.0, 0.0, 0.0], [0.0, 0.0, 0.0, 49.9, 0.0, 0.0], [0.0, 0.0, 0.0, 0.0, 49.9, 0.0], [0.0, 0.0, 0.0, 0.0, 0.0, 49.9]], "elasticity": "Voigt order xx, yy, zz, yz, xz, xy, with engineering shears, from stresses under strains of about 1% with the atoms relaxed. The moduli are Hill's means for random grains.", "run_times": ["r²SCAN relaxation of the cell, 2 runs (3 atoms): 5 to 6 s each on 4 vCPUs (AMD EPYC).", "r²SCAN relaxation in a strained cell, 3 runs (3 atoms): 12 to 58 s each on 4 vCPUs (AMD EPYC).", "r²SCAN bands in the DFT code (3 atoms): 4 s on 16 vCPUs (AMD EPYC)."]}